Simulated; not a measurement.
{"material": "amorphous As₂₀Ge₁₅Se₄₅Te₂₀", "nominal_atomic_percent": {"As": 20.0, "Ge": 15.0, "Se": 45.0, "Te": 20.0}, "how_its_cells_were_made": "A learned potential (a NEP) cooled 6 melts of about 100 atoms (starting temperature 1200 K) at 0.7 K/ps, under 0.3 GPa, and another, PET-MAD, annealed them. VASP, in r²SCAN+rVV10 without spin, then relaxed each glass's atoms and volume at 0 K. The melts were cooled under a load, which was chosen to bring six trial glasses near their measured densities. So fast a quench leaves more disorder than a real glass has, and the composition may really crystallise or unmix.", "cell": "Number 6 of 6. One cell's values scatter about the glass's.", "atoms_in_the_cell": {"As": 20, "Ge": 15, "Se": 45, "Te": 20}, "structure": {"method": "A learned potential's quench, last relaxed in r²SCAN+rVV10 by our DFT code.", "cubic_cell_side_angstrom": 14.651, "positions_angstrom": {"As": [[4.43, 11.57, 1.75], [8.12, 1.51, 6.77], [3.81, 1.84, 7.14], [11.34, 11.08, 6.54], [8.43, 8.59, 12.56], [8.51, 3.94, 3.97], [0.58, 3.89, 7.56], [8.66, 5.0, 8.16], [2.08, 6.14, 2.09], [14.03, 9.42, 5.76], [13.08, 13.24, 14.14], [4.26, 7.75, 5.91], [6.65, 7.13, 5.79], [3.59, 0.84, 13.22], [4.2, 9.11, 7.98], [10.24, 13.32, 6.37], [2.86, 6.23, 10.76], [7.7, 10.39, 7.09], [11.56, 14.27, 12.51], [13.12, 1.12, 11.26]], "Ge": [[1.23, 9.69, 10.57], [9.05, 3.18, 11.25], [7.03, 1.21, 13.41], [10.08, 8.85, 1.94], [0.99, 13.62, 3.03], [0.88, 6.11, 13.85], [6.03, 11.97, 13.19], [10.78, 1.48, 13.97], [14.03, 0.74, 0.11], [0.03, 12.61, 12.4], [1.72, 9.92, 3.69], [8.16, 11.16, 1.12], [4.87, 4.56, 3.42], [3.35, 12.65, 11.11], [0.43, 6.38, 10.37]], "Se": [[10.51, 5.45, 6.66], [7.34, 4.85, 11.45], [10.04, 3.24, 9.11], [7.07, 3.68, 6.88], [10.88, 3.5, 12.72], [6.36, 6.43, 3.45], [5.54, 11.68, 10.92], [5.16, 2.69, 13.34], [1.35, 10.81, 5.87], [7.8, 8.81, 1.14], [13.8, 6.7, 12.36], [14.52, 13.99, 10.47], [10.31, 11.23, 2.08], [13.92, 4.53, 9.48], [10.24, 7.61, 3.95], [11.42, 7.78, 0.29], [2.54, 4.85, 12.69], [14.13, 10.33, 12.06], [3.92, 4.83, 1.27], [5.44, 14.14, 14.23], [8.34, 12.1, 13.57], [0.17, 8.3, 8.96], [3.0, 13.64, 4.29], [6.63, 12.32, 2.49], [2.99, 8.51, 11.63], [0.24, 4.84, 1.08], [8.9, 8.23, 10.24], [7.61, 9.22, 4.99], [8.65, 1.36, 0.46], [1.82, 2.17, 8.73], [8.07, 0.95, 11.31], [3.76, 0.33, 10.83], [0.28, 8.04, 3.98], [10.73, 9.21, 13.17], [12.6, 10.94, 4.45], [1.35, 0.75, 1.45], [12.18, 1.83, 1.19], [4.94, 10.29, 14.42], [5.4, 11.12, 7.37], [6.08, 0.57, 5.81], [1.96, 7.86, 0.35], [14.61, 2.09, 12.89], [2.31, 12.43, 13.24], [2.06, 11.64, 9.38], [8.12, 12.4, 5.79]], "Te": [[4.06, 5.63, 7.41], [6.49, 2.58, 2.97], [2.85, 4.34, 5.03], [11.48, 8.05, 9.93], [9.79, 1.76, 4.71], [5.93, 7.51, 9.08], [14.03, 2.25, 4.14], [1.97, 0.13, 6.48], [10.1, 13.94, 8.91], [10.85, 7.92, 7.25], [0.7, 11.36, 1.77], [9.83, 4.42, 1.74], [13.46, 14.16, 4.31], [7.96, 6.14, 13.52], [5.51, 0.15, 8.33], [4.17, 9.32, 3.13], [13.24, 11.79, 8.16], [13.04, 2.77, 6.62], [11.84, 5.87, 2.94], [11.04, 11.45, 9.78]]}}, "density": {"method": "The volume that VASP's r²SCAN+rVV10 gave after the learned potential's quench.", "known_error": "It was about 4% under the measured density in 32 chalcogenide glasses and films.", "g_per_cm3": 4.59}, "thermal_conductivity": {"method": "Calculated by the harmonic theory of Allen and Feldman, in r²SCAN+rVV10 without spin, by our plane-wave PAW DFT code. That relaxed the cell's atoms again at its volume, to 0.003 eV/Å, and found its force constants by perturbation theory, at 300 eV and Γ. They were interpolated to 4×4×4 wavevectors, with the long-ranged forces of the Born charges. A mode's diffusivity sums its couplings to the others by the heat flux, and we gave that sum's delta function a Gaussian's standard deviation of 0.36 meV, which is four spacings of the lower half of the modes. The modes have Bose–Einstein statistics, and the structure is frozen at every temperature. Anharmonicity, the long free paths of sound waves, any electrons' heat and a film's interfaces are left out.", "known_error": "It usually reads low, and it failed its check on changes. For about 35 chalcogenide glasses and films at room temperature, it gave a median of about 0.75 of the measured value, and 0.6 to 1.15 for eight in ten. Most bulk selenides read about 0.7, as did Ge₂Sb₂Te₅, the best-measured film, while one laboratory's films and two Te-rich glasses mostly read high. It followed the changes among bulk Ge–Ga–Se glasses, but among like tellurides it did worse than assuming none. Other temperatures are unchecked, and many such glasses soften or crystallise below 600 K.", "at_300_k_w_per_m_k": 0.12, "along_x_y_and_z_at_300_k_w_per_m_k": [0.125, 0.113, 0.122], "by_temperature_w_per_m_k": {"100 K": 0.11, "150 K": 0.115, "200 K": 0.118, "250 K": 0.119, "300 K": 0.12, "400 K": 0.121, "500 K": 0.121, "600 K": 0.121}}, "dielectric_response": {"method": "Perturbation theory in r²SCAN+rVV10 by our DFT code, on one shifted k-point, with the ions' part from the harmonic modes at Γ. One soft mode can dominate that part in a cell.", "known_error": "These weren't checked against measurements, and defect levels in a quenched cell's gap can inflate them. In 99 chalcogenide cells the electronic constant was a median 6% above that of a method in VASP, and the static one 9%.", "electronic_dielectric_constant": 8.55, "static_dielectric_constant": 12.7, "mean_born_charges_e": {"As": 1.25, "Ge": 2.38, "Se": -1.18, "Te": -0.38}}, "run_times": ["r²SCAN+rVV10 relaxation, perturbation theory with a field and Allen–Feldman sums in our DFT code (100 atoms): 1,202 s on 16 vCPUs (AMD EPYC)."]}